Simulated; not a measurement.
{"formula": "Tl2HgMnCl6", "space_group": "C2/m", "property": "effective masses", "method": {"name": "r²SCAN+U+rVV10 without spin–orbit coupling or phonons, as the bare bands' conductivity masses, averaged over each edge's carriers at 300 K", "program": "The DFT code and BoltzTraP2 26.3.1", "known_error": "We have no test on magnets, whose masses depend strongly on the functional and the U."}, "notes": ["A carrier's mass is the harmonic mean over directions.", "The distance to the next band is the least at one k-point, among the states within 0.1 eV of the edge.", "The moments are held in their order, which a real crystal may have lost at 300 K. Another order, even of nearly the same energy, can halve or double a heavy mass.", "Values are capped at 50 mₑ. A heavier mass is only rough, and the interpolation's noise can make it far too light.", "These masses can depend strongly on the U, and with the same U two codes differed by a quarter in one of our tests. Real carriers in such a crystal may hop as small polarons, which are left out.", "The remaining notes are on the crystal's structure and ground state.", "In our tests on five chlorides and bromides, the gap in r²SCAN with a U was up to 1.5 eV too narrow.", "r²SCAN+U+rVV10 can choose the wrong magnetic order, or give one to a crystal that really has none."], "structure": {"cell": {"a": 12.231, "b": 7.146, "c": 7.4, "beta": 126}, "sites": [["Tl", "4i", 0.2473, 0, 0.7354], ["Hg", "2a", 0, 0, 0], ["Mn", "2d", 0, 0.5, 0.5], ["Cl", "4i", 0.2534, 0, 0.1747], ["Cl", "8j", 0.0434, 0.2562, 0.306]], "relaxed_in": "r²SCAN+U+rVV10 (U = 1.7 eV on Mn)", "starting_structure": "a calculated one from the Open Quantum Materials Database"}, "values": {"electron_mass_mₑ": 0.62, "electron_masses_by_direction_mₑ": {"along b": 0.56, "at 6° from the normal to the bc plane": 0.58, "at 6° from c": 0.74}, "electron_density_of_states_mass_mₑ": 0.61, "effective_density_of_conduction_states_at_300_K_per_cm3": 1.2e+19, "distance_to_the_next_conduction_band_of_its_spin_eV": 0.81, "hole_mass_mₑ": 0.73, "hole_masses_by_direction_mₑ": {"along b": 0.44, "along c": 0.54, "normal to the bc plane": "over 50"}, "hole_density_of_states_mass_mₑ": 1.6, "effective_density_of_valence_states_at_300_K_per_cm3": 5.2e+19, "distance_to_the_next_valence_band_of_its_spin_eV": 0.53}, "ground_state": {"method": "r²SCAN+U+rVV10", "program": "dft", "energy_above_hull_meV_per_atom": 31, "magnetic_order": "antiferromagnetic"}, "notes_on_the_results": {"notes": ["Holes: 0.44 mₑ along b, 0.54 along c and 19000 normal to the bc plane, with a harmonic mean of 0.73. Their density-of-states mass, with all bands and valleys, is 1.62 mₑ. At the edge's own wavevector, the next band of its spin lies 0.76 eV lower. Among the states within 0.1 eV of the edge, that vertical distance falls to about 0.53 eV.", "The magnetic cell is twice as large as the crystal's primitive cell. That folds the bands, so the next band can be the same one, brought from another wavevector."]}, "run_times": {"this_property": ["r²SCAN+U+rVV10 single point with band energies, 7 runs (20 atoms, 72 k-points, spin-polarised): from 8 s (bands at 1 k-point) to 1.8 min (bands at 320 k-points) on 16 vCPUs, summing to 5.7 min.", "BoltzTraP2, band interpolation and Boltzmann transport (20 atoms, 4 bands, 653 irreducible k-points): 11 s on 4 vCPUs (AMD EPYC).", "Together these used 92 vCPU-minutes."]}}